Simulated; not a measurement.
{"material": "amorphous Nb₀.₇Al₀.₃O₂.₂ on GaN", "family": "amorphous insulators on GaN and silicon carbide", "design": {"channel": "GaN", "host": "Nb", "guest": "Al", "share": 0.3, "nitrogen": 0}, "what": "one periodic stack of amorphous Nb₀.₇Al₀.₃O₂.₂ and GaN(0001), with two interfaces", "formula": "Al10Ga120Nb24H18N120O84", "method": "Quenched from the melt with the learned potential PET-MAD, and partly relaxed in r²SCAN with the channel's inner planes held. The barriers use this stack's line-up, HSE06 edges for the channel, and dielectric-dependent PBE0 edges for the vibrating glass. The channel is two mirrored halves, whose backs are capped with hydrogen and face each other across a gap.", "check_against_measurements": {"summary": "Barriers for holes were compared with 18 photoemission values from three groups, mostly of simple oxides on GaN. A change of insulator within one group's values was 0.63 eV off, against 1.03 eV for predicting no change, but among the metal oxides alone it was hardly better than predicting no change. Barriers for electrons failed the same check (1.6 eV off, no better than no change), and oxynitrides, the interface's own dipole and the other properties are unchecked.", "properties": {"barrier for holes": {"bar": "missed, with an error in a change of 0.63 eV, where 0.5 was allowed and predicting no change gives 1.03", "least_change_taken_as_resolved": "0.65 eV"}}, "failed": {"barrier for electrons": "an error in a change of 1.63 eV, against a bar of 0.50 and 1.60 for predicting no change"}}, "known_limit": "Against 12 measured cases on GaN and SiC, ten of this method's conduction edges were within about 0.8 eV, as often high as low. MgO's was about 3 eV too low, and that of an oxide of Al and Ti 1.5 eV too high. So a change in the barrier for electrons between insulators was no better than predicting none.", "caveats": ["By our own rule, a cell is partly crystallised if its cations' strongest Bragg peak is over half a perfect crystal's. Glassy ones have 0.15 to 0.4 of it, and some lie between.", "The hybrid's gaps of these glasses can miss those of real films by about 2 eV either way. Silica's is 9.9 eV against a measured 8.9 (Afanas'ev and Stesmans, 2000), and MgO's barriers on GaN are 2.3 eV for holes and 0.1 for electrons, against a measured 1.2 and 2.8 (Supardan and colleagues, 2019)."], "quench_ps": 13.8, "partly_crystallised": false, "strongest_bragg_peak_of_the_cations": 0.265, "barriers_ev": {"electrons": 0.828, "holes": 1.815}, "r2scan_gap_at_one_k_point_ev": 2.341, "largest_force_left_ev_angstrom": 0.067, "structure_from_learned_potential": {"lattice_angstrom": [[9.567, 5.524, 0.0], [-9.567, 5.524, 0.0], [0.0, 0.0, 50.447]], "sites_fractional": [["Ga", 0.9986, 0.4983, 0.5586], ["Ga", 0.1617, 0.8324, 0.5568], ["Ga", 0.0011, 0.007, 0.5583], ["Ga", 0.1674, 0.3332, 0.5537], ["Ga", 0.3358, 0.6703, 0.5568], ["Ga", 0.3346, 0.1649, 0.5553], ["Ga", 0.4976, 0.4953, 0.5554], ["Ga", 0.6672, 0.8371, 0.5542], ["Ga", 0.4982, 0.999, 0.5553], ["Ga", 0.6644, 0.3306, 0.5565], ["Ga", 0.83, 0.6676, 0.5569], ["Ga", 0.8315, 0.1667, 0.5554], ["N", 0.1646, 0.6643, 0.5449], ["N", 0.3305, 0.9972, 0.5425], ["N", 0.1682, 0.1654, 0.543], ["N", 0.3348, 0.5031, 0.5436], ["N", 0.4991, 0.8337, 0.5424], ["N", 0.5001, 0.3314, 0.5425], ["N", 0.663, 0.6654, 0.5438], ["N", 0.8358, 0.0025, 0.5427], ["N", 0.6651, 0.1663, 0.5428], ["N", 0.8329, 0.5008, 0.545], ["N", 0.9948, 0.8355, 0.5447], ["N", 0.9996, 0.3347, 0.5437], ["Ga", 0.1663, 0.6663, 0.5056], ["Ga", 0.333, 0.9995, 0.5046], ["Ga", 0.1666, 0.1653, 0.5046], ["Ga", 0.3342, 0.5013, 0.5047], ["Ga", 0.4996, 0.8335, 0.5044], ["Ga", 0.5, 0.3325, 0.5044], ["Ga", 0.6664, 0.6664, 0.5048], ["Ga", 0.8346, 0.0008, 0.5046], ["Ga", 0.6661, 0.1664, 0.5046], ["Ga", 0.8335, 0.5001, 0.5056], ["Ga", 0.9995, 0.8343, 0.5056], ["Ga", 0.9994, 0.3339, 0.5049], ["N", 0.0, 0.5, 0.492], ["N", 0.1667, 0.8333, 0.492], ["N", 0.0, 0.0, 0.492], ["N", 0.1667, 0.3333, 0.492], ["N", 0.3333, 0.6667, 0.492], ["N", 0.3333, 0.1667, 0.492], ["N", 0.5, 0.5, 0.492], ["N", 0.6667, 0.8333, 0.492], ["N", 0.5, 0.0, 0.492], ["N", 0.6667, 0.3333, 0.492], ["N", 0.8333, 0.6667, 0.492], ["N", 0.8333, 0.1667, 0.492], ["Ga", 0.0, 0.5, 0.4532], ["Ga", 0.1667, 0.8333, 0.4532], ["Ga", 0.0, 0.0, 0.4532], ["Ga", 0.1667, 0.3333, 0.4532], ["Ga", 0.3333, 0.6667, 0.4532], ["Ga", 0.3333, 0.1667, 0.4532], ["Ga", 0.5, 0.5, 0.4532], ["Ga", 0.6667, 0.8333, 0.4532], ["Ga", 0.5, 0.0, 0.4532], ["Ga", 0.6667, 0.3333, 0.4532], ["Ga", 0.8333, 0.6667, 0.4532], ["Ga", 0.8333, 0.1667, 0.4532], ["N", 0.1667, 0.6667, 0.4405], ["N", 0.3333, 1.0, 0.4405], ["N", 0.1667, 0.1667, 0.4405], ["N", 0.3333, 0.5, 0.4405], ["N", 0.5, 0.8333, 0.4405], ["N", 0.5, 0.3333, 0.4405], ["N", 0.6667, 0.6667, 0.4405], ["N", 0.8333, 1.0, 0.4405], ["N", 0.6667, 0.1667, 0.4405], ["N", 0.8333, 0.5, 0.4405], ["N", 0.0, 0.8333, 0.4405], ["N", 1.0, 0.3333, 0.4405], ["Ga", 0.1667, 0.6667, 0.4017], ["Ga", 0.3333, 1.0, 0.4017], ["Ga", 0.1667, 0.1667, 0.4017], ["Ga", 0.3333, 0.5, 0.4017], ["Ga", 0.5, 0.8333, 0.4017], ["Ga", 0.5, 0.3333, 0.4017], ["Ga", 0.6667, 0.6667, 0.4017], ["Ga", 0.8333, 1.0, 0.4017], ["Ga", 0.6667, 0.1667, 0.4017], ["Ga", 0.8333, 0.5, 0.4017], ["Ga", 0.0, 0.8333, 0.4017], ["Ga", 1.0, 0.3333, 0.4017], ["N", 0.0, 0.5, 0.389], ["N", 0.1667, 0.8333, 0.389], ["N", 0.0, 0.0, 0.389], ["N", 0.1667, 0.3333, 0.389], ["N", 0.3333, 0.6667, 0.389], ["N", 0.3333, 0.1667, 0.389], ["N", 0.5, 0.5, 0.389], ["N", 0.6667, 0.8333, 0.389], ["N", 0.5, 0.0, 0.389], ["N", 0.6667, 0.3333, 0.389], ["N", 0.8333, 0.6667, 0.389], ["N", 0.8333, 0.1667, 0.389], ["Ga", 0.0, 0.5, 0.3502], ["Ga", 0.1667, 0.8333, 0.3502], ["Ga", 0.0, 0.0, 0.3502], ["Ga", 0.1667, 0.3333, 0.3502], ["Ga", 0.3333, 0.6667, 0.3502], ["Ga", 0.3333, 0.1667, 0.3502], ["Ga", 0.5, 0.5, 0.3502], ["Ga", 0.6667, 0.8333, 0.3502], ["Ga", 0.5, 0.0, 0.3502], ["Ga", 0.6667, 0.3333, 0.3502], ["Ga", 0.8333, 0.6667, 0.3502], ["Ga", 0.8333, 0.1667, 0.3502], ["N", 0.1667, 0.6667, 0.3376], ["N", 0.3333, 1.0, 0.3376], ["N", 0.1667, 0.1667, 0.3376], ["N", 0.3333, 0.5, 0.3376], ["N", 0.5, 0.8333, 0.3376], ["N", 0.5, 0.3333, 0.3376], ["N", 0.6667, 0.6667, 0.3376], ["N", 0.8333, 1.0, 0.3376], ["N", 0.6667, 0.1667, 0.3376], ["N", 0.8333, 0.5, 0.3376], ["N", 0.0, 0.8333, 0.3376], ["N", 1.0, 0.3333, 0.3376], ["H", 0.3333, 1.0, 0.3173], ["H", 0.1667, 0.1667, 0.3173], ["H", 0.3333, 0.5, 0.3173], ["H", 0.5, 0.8333, 0.3173], ["H", 0.6667, 0.6667, 0.3173], ["H", 0.6667, 0.1667, 0.3173], ["H", 0.8333, 0.5, 0.3173], ["H", 0.0, 0.8333, 0.3173], ["H", 1.0, 0.3333, 0.3173], ["Ga", 0.0003, 0.5046, 0.9992], ["Ga", 0.1661, 0.8334, 0.9974], ["Ga", 0.0036, 0.0081, 0.0005], ["Ga", 0.1712, 0.3389, 0.9985], ["Ga", 0.3361, 0.6678, 0.9996], ["Ga", 0.3332, 0.1687, 0.0018], ["Ga", 0.5008, 0.5009, 0.0032], ["Ga", 0.6738, 0.8408, 0.9988], ["Ga", 0.4963, 0.003, 0.997], ["Ga", 0.6698, 0.3346, 0.0037], ["Ga", 0.8311, 0.6673, 0.0017], ["Ga", 0.8348, 0.1708, 0.0013], ["N", 0.1709, 0.6716, 0.0118], ["N", 0.3299, 0.9988, 0.0122], ["N", 0.1698, 0.1731, 0.0135], ["N", 0.3342, 0.5027, 0.0136], ["N", 0.5035, 0.8388, 0.0105], ["N", 0.5005, 0.3333, 0.0145], ["N", 0.6662, 0.6718, 0.0133], ["N", 0.836, 0.0043, 0.0137], ["N", 0.6639, 0.1632, 0.0129], ["N", 0.8342, 0.5036, 0.014], ["N", 0.0016, 0.8364, 0.0114], ["N", 0.0036, 0.3388, 0.0119], ["Ga", 0.1675, 0.6678, 0.0507], ["Ga", 0.3329, 0.999, 0.0509], ["Ga", 0.1671, 0.1681, 0.0516], ["Ga", 0.3325, 0.5, 0.0517], ["Ga", 0.5009, 0.8344, 0.0502], ["Ga", 0.4995, 0.3329, 0.0525], ["Ga", 0.6668, 0.6682, 0.0518], ["Ga", 0.8336, 0.0001, 0.0516], ["Ga", 0.6656, 0.1646, 0.0515], ["Ga", 0.8342, 0.5008, 0.0521], ["Ga", 0.0015, 0.8345, 0.0509], ["Ga", 0.0013, 0.3345, 0.0509], ["N", 0.0, 0.5, 0.0642], ["N", 0.1667, 0.8333, 0.0642], ["N", 0.0, 0.0, 0.0642], ["N", 0.1667, 0.3333, 0.0642], ["N", 0.3333, 0.6667, 0.0642], ["N", 0.3333, 0.1667, 0.0642], ["N", 0.5, 0.5, 0.0642], ["N", 0.6667, 0.8333, 0.0642], ["N", 0.5, 0.0, 0.0642], ["N", 0.6667, 0.3333, 0.0642], ["N", 0.8333, 0.6667, 0.0642], ["N", 0.8333, 0.1667, 0.0642], ["Ga", 0.0, 0.5, 0.103], ["Ga", 0.1667, 0.8333, 0.103], ["Ga", 0.0, 0.0, 0.103], ["Ga", 0.1667, 0.3333, 0.103], ["Ga", 0.3333, 0.6667, 0.103], ["Ga", 0.3333, 0.1667, 0.103], ["Ga", 0.5, 0.5, 0.103], ["Ga", 0.6667, 0.8333, 0.103], ["Ga", 0.5, 0.0, 0.103], ["Ga", 0.6667, 0.3333, 0.103], ["Ga", 0.8333, 0.6667, 0.103], ["Ga", 0.8333, 0.1667, 0.103], ["N", 0.1667, 0.6667, 0.1157], ["N", 0.3333, 1.0, 0.1157], ["N", 0.1667, 0.1667, 0.1157], ["N", 0.3333, 0.5, 0.1157], ["N", 0.5, 0.8333, 0.1157], ["N", 0.5, 0.3333, 0.1157], ["N", 0.6667, 0.6667, 0.1157], ["N", 0.8333, 1.0, 0.1157], ["N", 0.6667, 0.1667, 0.1157], ["N", 0.8333, 0.5, 0.1157], ["N", 0.0, 0.8333, 0.1157], ["N", 1.0, 0.3333, 0.1157], ["Ga", 0.1667, 0.6667, 0.1544], ["Ga", 0.3333, 1.0, 0.1544], ["Ga", 0.1667, 0.1667, 0.1544], ["Ga", 0.3333, 0.5, 0.1544], ["Ga", 0.5, 0.8333, 0.1544], ["Ga", 0.5, 0.3333, 0.1544], ["Ga", 0.6667, 0.6667, 0.1544], ["Ga", 0.8333, 1.0, 0.1544], ["Ga", 0.6667, 0.1667, 0.1544], ["Ga", 0.8333, 0.5, 0.1544], ["Ga", 0.0, 0.8333, 0.1544], ["Ga", 1.0, 0.3333, 0.1544], ["N", 0.0, 0.5, 0.1671], ["N", 0.1667, 0.8333, 0.1671], ["N", 0.0, 0.0, 0.1671], ["N", 0.1667, 0.3333, 0.1671], ["N", 0.3333, 0.6667, 0.1671], ["N", 0.3333, 0.1667, 0.1671], ["N", 0.5, 0.5, 0.1671], ["N", 0.6667, 0.8333, 0.1671], ["N", 0.5, 0.0, 0.1671], ["N", 0.6667, 0.3333, 0.1671], ["N", 0.8333, 0.6667, 0.1671], ["N", 0.8333, 0.1667, 0.1671], ["Ga", 0.0, 0.5, 0.2059], ["Ga", 0.1667, 0.8333, 0.2059], ["Ga", 0.0, 0.0, 0.2059], ["Ga", 0.1667, 0.3333, 0.2059], ["Ga", 0.3333, 0.6667, 0.2059], ["Ga", 0.3333, 0.1667, 0.2059], ["Ga", 0.5, 0.5, 0.2059], ["Ga", 0.6667, 0.8333, 0.2059], ["Ga", 0.5, 0.0, 0.2059], ["Ga", 0.6667, 0.3333, 0.2059], ["Ga", 0.8333, 0.6667, 0.2059], ["Ga", 0.8333, 0.1667, 0.2059], ["N", 0.1667, 0.6667, 0.2186], ["N", 0.3333, 1.0, 0.2186], ["N", 0.1667, 0.1667, 0.2186], ["N", 0.3333, 0.5, 0.2186], ["N", 0.5, 0.8333, 0.2186], ["N", 0.5, 0.3333, 0.2186], ["N", 0.6667, 0.6667, 0.2186], ["N", 0.8333, 1.0, 0.2186], ["N", 0.6667, 0.1667, 0.2186], ["N", 0.8333, 0.5, 0.2186], ["N", 0.0, 0.8333, 0.2186], ["N", 1.0, 0.3333, 0.2186], ["H", 0.3333, 1.0, 0.2388], ["H", 0.1667, 0.1667, 0.2388], ["H", 0.3333, 0.5, 0.2388], ["H", 0.5, 0.8333, 0.2388], ["H", 0.6667, 0.6667, 0.2388], ["H", 0.6667, 0.1667, 0.2388], ["H", 0.8333, 0.5, 0.2388], ["H", 0.0, 0.8333, 0.2388], ["H", 1.0, 0.3333, 0.2388], ["O", 0.6297, 0.778, 0.7467], ["O", 0.8303, 0.1651, 0.9647], ["O", 0.4371, 0.0637, 0.6871], ["Nb", 0.7201, 0.9473, 0.7572], ["Al", 0.037, 0.6585, 0.9426], ["Nb", 0.5153, 0.3468, 0.8888], ["O", 0.9605, 0.4659, 0.6709], ["O", 0.3183, 0.2764, 0.6333], ["Nb", 0.0148, 0.1154, 0.7124], ["O", 0.9933, 0.4848, 0.5954], ["O", 0.3368, 0.2826, 0.8739], ["O", 0.0583, 0.8792, 0.8844], ["Al", 0.3273, 0.9887, 0.603], ["Al", 0.6465, 0.0006, 0.8186], ["O", 0.2275, 0.7698, 0.8585], ["O", 0.1011, 0.2998, 0.7345], ["O", 0.6475, 0.3031, 0.5929], ["Nb", 0.5092, 0.0158, 0.6567], ["O", 0.9594, 0.4503, 0.7712], ["O", 0.349, 0.6392, 0.9636], ["O", 0.8021, 0.6717, 0.9655], ["O", 0.4185, 0.6428, 0.855], ["O", 0.9053, 0.7217, 0.6487], ["O", 0.3857, 0.0965, 0.7331], ["Nb", 0.024, 0.3229, 0.7649], ["O", 0.1286, 0.3912, 0.6344], ["O", 0.1576, 0.8284, 0.959], ["Al", 0.032, 0.0056, 0.9024], ["Al", 0.6865, 0.1817, 0.6116], ["Al", 0.82, 0.0202, 0.6099], ["O", 0.1629, 0.8732, 0.6865], ["O", 0.9926, 0.0557, 0.5936], ["O", 0.8683, 0.2951, 0.8737], ["O", 0.448, 0.9975, 0.9613], ["O", 0.9134, 0.6681, 0.9197], ["O", 0.4959, 0.4738, 0.9666], ["Nb", 0.3777, 0.5265, 0.9403], ["Nb", 0.7767, 0.3258, 0.7903], ["Nb", 0.4988, 0.3267, 0.6158], ["O", 0.9716, 0.0655, 0.8742], ["O", 0.8129, 0.1624, 0.5915], ["O", 0.7092, 0.0138, 0.8512], ["Nb", 0.5757, 0.1662, 0.7307], ["O", 0.914, 0.9764, 0.6877], ["Al", 0.1128, 0.4148, 0.8217], ["O", 0.0926, 0.9949, 0.6432], ["O", 0.7108, 0.2934, 0.7056], ["O", 0.4817, 0.9931, 0.5917], ["O", 0.6769, 0.0856, 0.6748], ["O", 0.6482, 0.2844, 0.761], ["O", 0.5598, 0.6621, 0.6281], ["O", 0.76, 0.4408, 0.8157], ["O", 0.4714, 0.1927, 0.9178], ["Nb", 0.1379, 0.2248, 0.6195], ["O", 0.3544, 0.3428, 0.9259], ["O", 0.3319, 0.1748, 0.9644], ["O", 0.8422, 0.1868, 0.771], ["Nb", 0.5177, 0.3298, 0.9471], ["O", 0.6723, 0.1658, 0.8102], ["O", 0.8656, 0.8791, 0.9194], ["O", 0.3497, 0.1533, 0.5922], ["O", 0.1683, 0.8566, 0.592], ["O", 0.7056, 0.9328, 0.794], ["O", 0.5636, 0.6497, 0.9287], ["O", 0.6396, 0.4631, 0.9204], ["Nb", 0.1191, 0.8367, 0.6511], ["O", 0.0217, 0.0623, 0.9656], ["Nb", 0.3151, 0.9947, 0.9366], ["Nb", 0.52, 0.7968, 0.6165], ["O", 0.209, 0.3521, 0.9624], ["O", 0.1895, 0.3263, 0.5895], ["O", 0.2144, 0.5951, 0.8137], ["O", 0.6113, 0.0256, 0.7392], ["O", 0.9478, 0.2293, 0.6936], ["Nb", 0.0175, 0.4723, 0.6317], ["Nb", 0.8531, 0.0431, 0.9439], ["O", 0.5349, 0.5201, 0.8795], ["O", 0.7282, 0.8766, 0.9631], ["O", 0.639, 0.4728, 0.6369], ["O", 0.1153, 0.6673, 0.6392], ["Nb", 0.8306, 0.2826, 0.6784], ["O", 0.4988, 0.4461, 0.5909], ["O", 0.9439, 0.5827, 0.8644], ["O", 0.7516, 0.0476, 0.9113], ["O", 0.9353, 0.3674, 0.8238], ["O", 0.0271, 0.1534, 0.9217], ["O", 0.6473, 0.3205, 0.9677], ["O", 0.6792, 0.8703, 0.5901], ["O", 0.6435, 0.3362, 0.8657], ["Nb", 0.7613, 0.6922, 0.9319], ["O", 0.1291, 0.3302, 0.7938], ["O", 0.983, 0.5298, 0.9651], ["O", 0.9094, 0.0179, 0.7422], ["O", 0.9526, 0.1291, 0.6375], ["O", 0.3062, 0.9532, 0.6378], ["Al", 0.9339, 0.9775, 0.6539], ["O", 0.2904, 0.894, 0.9077], ["Nb", 0.3369, 0.7284, 0.8365], ["Nb", 0.8302, 0.4104, 0.8505], ["Al", 0.2811, 0.034, 0.7032], ["O", 0.3761, 0.6935, 0.593], ["O", 0.8067, 0.669, 0.5937], ["Nb", 0.7475, 0.6708, 0.6271], ["O", 0.7982, 0.8708, 0.6328], ["O", 0.1796, 0.3951, 0.8516], ["O", 0.823, 0.2982, 0.6372], ["O", 0.5455, 0.1743, 0.6342], ["O", 0.1824, 0.1185, 0.7072], ["O", 0.1798, 0.0519, 0.9246], ["O", 0.4652, 0.887, 0.82], ["Al", 0.1796, 0.1946, 0.9442], ["Nb", 0.0976, 0.7382, 0.8865], ["O", 0.1198, 0.6412, 0.914], ["Nb", 0.334, 0.4624, 0.8742], ["Nb", 0.8331, 0.1079, 0.8781], ["O", 0.4423, 0.823, 0.6493], ["O", 0.6544, 0.0108, 0.6266], ["O", 0.2897, 0.5178, 0.9055]]}, "structure_after_r2scan": {"lattice_angstrom": [[9.567, 5.524, 0.0], [-9.567, 5.524, 0.0], [0.0, 0.0, 50.447]], "sites_fractional": [["Ga", 0.0023, 0.4998, 0.5589], ["Ga", 0.1629, 0.8339, 0.5575], ["Ga", 0.0027, 0.0075, 0.5581], ["Ga", 0.1693, 0.332, 0.5547], ["Ga", 0.337, 0.6698, 0.5563], ["Ga", 0.338, 0.167, 0.5554], ["Ga", 0.5, 0.4962, 0.5555], ["Ga", 0.6704, 0.8393, 0.5534], ["Ga", 0.4988, 0.9962, 0.5551], ["Ga", 0.6669, 0.3316, 0.5562], ["Ga", 0.8321, 0.669, 0.5568], ["Ga", 0.8346, 0.1687, 0.5553], ["N", 0.1668, 0.6669, 0.5451], ["N", 0.332, 0.9978, 0.5428], ["N", 0.1707, 0.1654, 0.5431], ["N", 0.3358, 0.5019, 0.5437], ["N", 0.5007, 0.8326, 0.542], ["N", 0.5029, 0.3326, 0.5424], ["N", 0.6652, 0.6666, 0.5438], ["N", 0.8387, 0.0049, 0.5424], ["N", 0.666, 0.1654, 0.5431], ["N", 0.8361, 0.5023, 0.5452], ["N", 0.997, 0.8363, 0.5447], ["N", 0.0034, 0.3365, 0.5438], ["Ga", 0.1664, 0.6668, 0.5057], ["Ga", 0.3329, 0.9996, 0.5047], ["Ga", 0.1669, 0.1655, 0.5047], ["Ga", 0.334, 0.5007, 0.5048], ["Ga", 0.4997, 0.8334, 0.5041], ["Ga", 0.5002, 0.3326, 0.5043], ["Ga", 0.6666, 0.6664, 0.5048], ["Ga", 0.8351, 0.0013, 0.5044], ["Ga", 0.6662, 0.1662, 0.5047], ["Ga", 0.8342, 0.5004, 0.5056], ["Ga", 0.9999, 0.8345, 0.5056], ["Ga", 0.0004, 0.3343, 0.505], ["N", 0.0, 0.5, 0.492], ["N", 0.1667, 0.8333, 0.492], ["N", 0.0, 0.0, 0.492], ["N", 0.1667, 0.3333, 0.492], ["N", 0.3333, 0.6667, 0.492], ["N", 0.3333, 0.1667, 0.492], ["N", 0.5, 0.5, 0.492], ["N", 0.6667, 0.8333, 0.492], ["N", 0.5, 0.0, 0.492], ["N", 0.6667, 0.3333, 0.492], ["N", 0.8333, 0.6667, 0.492], ["N", 0.8333, 0.1667, 0.492], ["Ga", 0.0, 0.5, 0.4532], ["Ga", 0.1667, 0.8333, 0.4532], ["Ga", 0.0, 0.0, 0.4532], ["Ga", 0.1667, 0.3333, 0.4532], ["Ga", 0.3333, 0.6667, 0.4532], ["Ga", 0.3333, 0.1667, 0.4532], ["Ga", 0.5, 0.5, 0.4532], ["Ga", 0.6667, 0.8333, 0.4532], ["Ga", 0.5, 0.0, 0.4532], ["Ga", 0.6667, 0.3333, 0.4532], ["Ga", 0.8333, 0.6667, 0.4532], ["Ga", 0.8333, 0.1667, 0.4532], ["N", 0.1667, 0.6667, 0.4405], ["N", 0.3333, 1.0, 0.4405], ["N", 0.1667, 0.1667, 0.4405], ["N", 0.3333, 0.5, 0.4405], ["N", 0.5, 0.8333, 0.4405], ["N", 0.5, 0.3333, 0.4405], ["N", 0.6667, 0.6667, 0.4405], ["N", 0.8333, 1.0, 0.4405], ["N", 0.6667, 0.1667, 0.4405], ["N", 0.8333, 0.5, 0.4405], ["N", 0.0, 0.8333, 0.4405], ["N", 1.0, 0.3333, 0.4405], ["Ga", 0.1667, 0.6667, 0.4017], ["Ga", 0.3333, 1.0, 0.4017], ["Ga", 0.1667, 0.1667, 0.4017], ["Ga", 0.3333, 0.5, 0.4017], ["Ga", 0.5, 0.8333, 0.4017], ["Ga", 0.5, 0.3333, 0.4017], ["Ga", 0.6667, 0.6667, 0.4017], ["Ga", 0.8333, 1.0, 0.4017], ["Ga", 0.6667, 0.1667, 0.4017], ["Ga", 0.8333, 0.5, 0.4017], ["Ga", 0.0, 0.8333, 0.4017], ["Ga", 1.0, 0.3333, 0.4017], ["N", 0.0, 0.5, 0.389], ["N", 0.1667, 0.8333, 0.389], ["N", 0.0, 0.0, 0.389], ["N", 0.1667, 0.3333, 0.389], ["N", 0.3333, 0.6667, 0.389], ["N", 0.3333, 0.1667, 0.389], ["N", 0.5, 0.5, 0.389], ["N", 0.6667, 0.8333, 0.389], ["N", 0.5, 0.0, 0.389], ["N", 0.6667, 0.3333, 0.389], ["N", 0.8333, 0.6667, 0.389], ["N", 0.8333, 0.1667, 0.389], ["Ga", 0.0, 0.5, 0.3502], ["Ga", 0.1667, 0.8333, 0.3502], ["Ga", 0.0, 0.0, 0.3502], ["Ga", 0.1667, 0.3333, 0.3502], ["Ga", 0.3333, 0.6667, 0.3502], ["Ga", 0.3333, 0.1667, 0.3502], ["Ga", 0.5, 0.5, 0.3502], ["Ga", 0.6667, 0.8333, 0.3502], ["Ga", 0.5, 0.0, 0.3502], ["Ga", 0.6667, 0.3333, 0.3502], ["Ga", 0.8333, 0.6667, 0.3502], ["Ga", 0.8333, 0.1667, 0.3502], ["N", 0.1667, 0.6667, 0.3376], ["N", 0.3333, 1.0, 0.3376], ["N", 0.1667, 0.1667, 0.3376], ["N", 0.3333, 0.5, 0.3376], ["N", 0.5, 0.8333, 0.3376], ["N", 0.5, 0.3333, 0.3376], ["N", 0.6667, 0.6667, 0.3376], ["N", 0.8333, 1.0, 0.3376], ["N", 0.6667, 0.1667, 0.3376], ["N", 0.8333, 0.5, 0.3376], ["N", 0.0, 0.8333, 0.3376], ["N", 1.0, 0.3333, 0.3376], ["H", 0.3333, 1.0, 0.3173], ["H", 0.1667, 0.1667, 0.3173], ["H", 0.3333, 0.5, 0.3173], ["H", 0.5, 0.8333, 0.3173], ["H", 0.6667, 0.6667, 0.3173], ["H", 0.6667, 0.1667, 0.3173], ["H", 0.8333, 0.5, 0.3173], ["H", 0.0, 0.8333, 0.3173], ["H", 1.0, 0.3333, 0.3173], ["Ga", 0.9983, 0.5002, 0.9995], ["Ga", 0.1632, 0.829, 0.9976], ["Ga", 0.0012, 0.0045, 0.0005], ["Ga", 0.1695, 0.3348, 0.9981], ["Ga", 0.3345, 0.6648, 0.9996], ["Ga", 0.3304, 0.165, 0.0014], ["Ga", 0.4984, 0.4965, 0.0027], ["Ga", 0.6711, 0.8371, 0.9992], ["Ga", 0.494, 0.9993, 0.9974], ["Ga", 0.6677, 0.3315, 0.0036], ["Ga", 0.8287, 0.6642, 0.0016], ["Ga", 0.833, 0.1672, 0.0006], ["N", 0.169, 0.668, 0.0119], ["N", 0.3273, 0.9958, 0.0121], ["N", 0.1678, 0.17, 0.0133], ["N", 0.3323, 0.4989, 0.0133], ["N", 0.5014, 0.8356, 0.0108], ["N", 0.4981, 0.3297, 0.0144], ["N", 0.6634, 0.6675, 0.0131], ["N", 0.8344, 0.0016, 0.0136], ["N", 0.663, 0.1605, 0.0127], ["N", 0.8321, 0.5004, 0.0139], ["N", 0.9992, 0.8331, 0.0114], ["N", 0.0021, 0.3344, 0.0117], ["Ga", 0.1673, 0.6674, 0.0508], ["Ga", 0.3324, 0.9988, 0.0509], ["Ga", 0.1669, 0.1679, 0.0515], ["Ga", 0.3322, 0.4995, 0.0516], ["Ga", 0.5005, 0.8341, 0.0504], ["Ga", 0.4992, 0.3325, 0.0524], ["Ga", 0.6662, 0.6675, 0.0517], ["Ga", 0.8335, 0.0002, 0.0516], ["Ga", 0.6657, 0.1643, 0.0515], ["Ga", 0.8339, 0.5005, 0.0521], ["Ga", 0.001, 0.834, 0.0509], ["Ga", 0.001, 0.3336, 0.0508], ["N", 0.0, 0.5, 0.0642], ["N", 0.1667, 0.8333, 0.0642], ["N", 0.0, 0.0, 0.0642], ["N", 0.1667, 0.3333, 0.0642], ["N", 0.3333, 0.6667, 0.0642], ["N", 0.3333, 0.1667, 0.0642], ["N", 0.5, 0.5, 0.0642], ["N", 0.6667, 0.8333, 0.0642], ["N", 0.5, 0.0, 0.0642], ["N", 0.6667, 0.3333, 0.0642], ["N", 0.8333, 0.6667, 0.0642], ["N", 0.8333, 0.1667, 0.0642], ["Ga", 0.0, 0.5, 0.103], ["Ga", 0.1667, 0.8333, 0.103], ["Ga", 0.0, 0.0, 0.103], ["Ga", 0.1667, 0.3333, 0.103], ["Ga", 0.3333, 0.6667, 0.103], ["Ga", 0.3333, 0.1667, 0.103], ["Ga", 0.5, 0.5, 0.103], ["Ga", 0.6667, 0.8333, 0.103], ["Ga", 0.5, 0.0, 0.103], ["Ga", 0.6667, 0.3333, 0.103], ["Ga", 0.8333, 0.6667, 0.103], ["Ga", 0.8333, 0.1667, 0.103], ["N", 0.1667, 0.6667, 0.1157], ["N", 0.3333, 1.0, 0.1157], ["N", 0.1667, 0.1667, 0.1157], ["N", 0.3333, 0.5, 0.1157], ["N", 0.5, 0.8333, 0.1157], ["N", 0.5, 0.3333, 0.1157], ["N", 0.6667, 0.6667, 0.1157], ["N", 0.8333, 1.0, 0.1157], ["N", 0.6667, 0.1667, 0.1157], ["N", 0.8333, 0.5, 0.1157], ["N", 0.0, 0.8333, 0.1157], ["N", 1.0, 0.3333, 0.1157], ["Ga", 0.1667, 0.6667, 0.1544], ["Ga", 0.3333, 1.0, 0.1544], ["Ga", 0.1667, 0.1667, 0.1544], ["Ga", 0.3333, 0.5, 0.1544], ["Ga", 0.5, 0.8333, 0.1544], ["Ga", 0.5, 0.3333, 0.1544], ["Ga", 0.6667, 0.6667, 0.1544], ["Ga", 0.8333, 1.0, 0.1544], ["Ga", 0.6667, 0.1667, 0.1544], ["Ga", 0.8333, 0.5, 0.1544], ["Ga", 0.0, 0.8333, 0.1544], ["Ga", 1.0, 0.3333, 0.1544], ["N", 0.0, 0.5, 0.1671], ["N", 0.1667, 0.8333, 0.1671], ["N", 0.0, 0.0, 0.1671], ["N", 0.1667, 0.3333, 0.1671], ["N", 0.3333, 0.6667, 0.1671], ["N", 0.3333, 0.1667, 0.1671], ["N", 0.5, 0.5, 0.1671], ["N", 0.6667, 0.8333, 0.1671], ["N", 0.5, 0.0, 0.1671], ["N", 0.6667, 0.3333, 0.1671], ["N", 0.8333, 0.6667, 0.1671], ["N", 0.8333, 0.1667, 0.1671], ["Ga", 0.0, 0.5, 0.2059], ["Ga", 0.1667, 0.8333, 0.2059], ["Ga", 0.0, 0.0, 0.2059], ["Ga", 0.1667, 0.3333, 0.2059], ["Ga", 0.3333, 0.6667, 0.2059], ["Ga", 0.3333, 0.1667, 0.2059], ["Ga", 0.5, 0.5, 0.2059], ["Ga", 0.6667, 0.8333, 0.2059], ["Ga", 0.5, 0.0, 0.2059], ["Ga", 0.6667, 0.3333, 0.2059], ["Ga", 0.8333, 0.6667, 0.2059], ["Ga", 0.8333, 0.1667, 0.2059], ["N", 0.1667, 0.6667, 0.2186], ["N", 0.3333, 1.0, 0.2186], ["N", 0.1667, 0.1667, 0.2186], ["N", 0.3333, 0.5, 0.2186], ["N", 0.5, 0.8333, 0.2186], ["N", 0.5, 0.3333, 0.2186], ["N", 0.6667, 0.6667, 0.2186], ["N", 0.8333, 1.0, 0.2186], ["N", 0.6667, 0.1667, 0.2186], ["N", 0.8333, 0.5, 0.2186], ["N", 0.0, 0.8333, 0.2186], ["N", 1.0, 0.3333, 0.2186], ["H", 0.3333, 1.0, 0.2388], ["H", 0.1667, 0.1667, 0.2388], ["H", 0.3333, 0.5, 0.2388], ["H", 0.5, 0.8333, 0.2388], ["H", 0.6667, 0.6667, 0.2388], ["H", 0.6667, 0.1667, 0.2388], ["H", 0.8333, 0.5, 0.2388], ["H", 0.0, 0.8333, 0.2388], ["H", 1.0, 0.3333, 0.2388], ["O", 0.6528, 0.7601, 0.7429], ["O", 0.8293, 0.1559, 0.9639], ["O", 0.4664, 0.079, 0.6879], ["Nb", 0.736, 0.9251, 0.7555], ["Al", 0.0317, 0.6437, 0.9428], ["Nb", 0.5192, 0.3114, 0.8878], ["O", 0.9937, 0.4645, 0.6723], ["O", 0.3369, 0.2865, 0.6336], ["Nb", 0.0367, 0.1074, 0.7128], ["O", 0.0093, 0.4918, 0.5958], ["O", 0.3413, 0.2378, 0.8746], ["O", 0.0558, 0.8538, 0.8853], ["Al", 0.3323, 0.9908, 0.6027], ["Al", 0.6457, 0.962, 0.8173], ["O", 0.2355, 0.7517, 0.8603], ["O", 0.1199, 0.2846, 0.7369], ["O", 0.6611, 0.3125, 0.5928], ["Nb", 0.5314, 0.0298, 0.6554], ["O", 0.9729, 0.4202, 0.7732], ["O", 0.3474, 0.635, 0.9637], ["O", 0.7951, 0.656, 0.9653], ["O", 0.4054, 0.6021, 0.8606], ["O", 0.9219, 0.7682, 0.6487], ["O", 0.3993, 0.0626, 0.7341], ["Nb", 0.0424, 0.2977, 0.7679], ["O", 0.1426, 0.3933, 0.6337], ["O", 0.1503, 0.8152, 0.9592], ["Al", 0.027, 0.9809, 0.9025], ["Al", 0.7145, 0.2099, 0.6126], ["Al", 0.828, 0.031, 0.6099], ["O", 0.1834, 0.8818, 0.6846], ["O", 0.9924, 0.0541, 0.5934], ["O", 0.8728, 0.2656, 0.8749], ["O", 0.4438, 0.9875, 0.9619], ["O", 0.9049, 0.6432, 0.9195], ["O", 0.4873, 0.4596, 0.9662], ["Nb", 0.3712, 0.5194, 0.9405], ["Nb", 0.7828, 0.2875, 0.7894], ["Nb", 0.5098, 0.3355, 0.6164], ["O", 0.965, 0.0318, 0.8737], ["O", 0.8286, 0.1773, 0.5915], ["O", 0.7115, 0.9881, 0.85], ["Nb", 0.5901, 0.1442, 0.7284], ["O", 0.9435, 0.9798, 0.6862], ["Al", 0.1167, 0.37, 0.826], ["O", 0.1162, 0.0204, 0.6397], ["O", 0.7357, 0.29, 0.7063], ["O", 0.4686, 0.9663, 0.5911], ["O", 0.6974, 0.0902, 0.6737], ["O", 0.6641, 0.2572, 0.7596], ["O", 0.5679, 0.6724, 0.6247], ["O", 0.7709, 0.4044, 0.8156], ["O", 0.4681, 0.174, 0.9188], ["Nb", 0.1454, 0.2153, 0.6204], ["O", 0.345, 0.333, 0.9221], ["O", 0.3245, 0.1662, 0.9637], ["O", 0.8587, 0.1583, 0.7731], ["Nb", 0.5113, 0.3182, 0.9469], ["O", 0.6679, 0.1249, 0.8078], ["O", 0.8634, 0.8586, 0.9204], ["O", 0.3659, 0.1583, 0.5921], ["O", 0.1674, 0.8637, 0.593], ["O", 0.7057, 0.8978, 0.7919], ["O", 0.5592, 0.632, 0.928], ["O", 0.6348, 0.4405, 0.92], ["Nb", 0.1347, 0.8496, 0.6494], ["O", 0.0171, 0.0509, 0.9652], ["Nb", 0.3098, 0.9787, 0.9369], ["Nb", 0.5226, 0.8087, 0.6137], ["O", 0.2064, 0.3419, 0.9616], ["O", 0.1994, 0.3148, 0.5898], ["O", 0.209, 0.5514, 0.8193], ["O", 0.6377, 0.0114, 0.7363], ["O", 0.965, 0.2228, 0.696], ["Nb", 0.0359, 0.477, 0.6321], ["Nb", 0.8458, 0.0277, 0.9437], ["O", 0.5284, 0.4824, 0.879], ["O", 0.7215, 0.867, 0.9636], ["O", 0.6531, 0.4885, 0.6371], ["O", 0.1181, 0.677, 0.6399], ["Nb", 0.8568, 0.2839, 0.6799], ["O", 0.5085, 0.4508, 0.5907], ["O", 0.9528, 0.5542, 0.864], ["O", 0.7418, 0.0169, 0.911], ["O", 0.9375, 0.32, 0.8258], ["O", 0.0197, 0.1346, 0.9206], ["O", 0.639, 0.3101, 0.9677], ["O", 0.6831, 0.8859, 0.5889], ["O", 0.6502, 0.3036, 0.8652], ["Nb", 0.7561, 0.6702, 0.9313], ["O", 0.1424, 0.2974, 0.7973], ["O", 0.9786, 0.5141, 0.9651], ["O", 0.9279, 0.0009, 0.7416], ["O", 0.9624, 0.1317, 0.6379], ["O", 0.3242, 0.9679, 0.6376], ["Al", 0.9447, 0.9658, 0.6519], ["O", 0.2904, 0.8764, 0.9089], ["Nb", 0.3375, 0.6917, 0.84], ["Nb", 0.8386, 0.3801, 0.8502], ["Al", 0.303, 0.0314, 0.7036], ["O", 0.3757, 0.6885, 0.5925], ["O", 0.8123, 0.6813, 0.5937], ["Nb", 0.7496, 0.6827, 0.6267], ["O", 0.7939, 0.8825, 0.6325], ["O", 0.181, 0.3483, 0.8564], ["O", 0.8443, 0.3142, 0.6379], ["O", 0.565, 0.1924, 0.6346], ["O", 0.2087, 0.1186, 0.7084], ["O", 0.1762, 0.0372, 0.9246], ["O", 0.4687, 0.837, 0.8205], ["Al", 0.1713, 0.1802, 0.9435], ["Nb", 0.097, 0.7146, 0.8864], ["O", 0.118, 0.6252, 0.9151], ["Nb", 0.3287, 0.4188, 0.8803], ["Nb", 0.8289, 0.0769, 0.878], ["O", 0.4569, 0.8356, 0.6476], ["O", 0.6626, 0.0304, 0.625], ["O", 0.2807, 0.5078, 0.9076]]}, "definitions": "The barrier for holes is the channel's valence edge less the insulator's, and that for electrons is the insulator's conduction edge less the channel's. By our own rule, the glass's valence edge passes over one filled level for every 20 anions, which in oxides usually puts it 0.2 to 0.7 eV under the highest, and with nitrogen can put it further. Its conduction edge passes over up to as many empty levels that are spread over fewer than ten atoms.", "run_times": ["r²SCAN and HSE06 on the channel's crystal (4 atoms): 11 s on 16 vCPUs (Intel Xeon).", "melt, quench and vibrations of the glass with PET-MAD, 6 runs (96 atoms): 1,932 to 2,363 s each on 4 vCPUs (AMD EPYC).", "r²SCAN relaxation of the glass in the DFT code, 6 runs (96 atoms): 235 to 810 s each on 16 vCPUs (AMD EPYC, Intel Xeon).", "levels of the glass in the DFT code, once with HSE06 and twice with dielectric-dependent PBE0, 6 runs (96 atoms): 204 to 432 s each on 16 vCPUs (AMD EPYC, Intel Xeon).", "melt and quench of the insulator on the channel with PET-MAD, 10 runs (286 atoms): 745 to 2,671 s each on 16 vCPUs (AMD EPYC, Intel Xeon).", "r²SCAN relaxation of the stack in the DFT code, 10 runs (376 atoms): 476 to 778 s each on 16 vCPUs (AMD EPYC, Intel Xeon)."]}